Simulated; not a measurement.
{"formula": "SrSe2", "space_group": "Pnma", "property": "spin–orbit splittings at the band edges", "method": {"name": "r²SCAN with spin–orbit coupling", "program": "dft", "known_error": "In our tests on 11 semiconductors with no atom heavier than tellurium, r²SCAN's split-off energies were typically 5% under the measured ones (in Carrier and Wei, arXiv:cond-mat/0403409), while its gaps are usually too narrow, and its spin splittings have had only one test against measurement (Sakano et al., arXiv:1205.3005)."}, "notes": ["The bands, and so the gap, were made self-consistent with spin–orbit coupling, with no atom moved.", "The crystal has an inversion, which with time reversal keeps every level twofold, so no band's spins are split.", "Coordinates of k are in the reciprocal axes of the conventional cell."], "caution": "The crystal's structure or ground state is in some doubt; see the notes after the results.", "values": {"r²SCAN_gap_without_the_coupling_eV": 0.68, "r²SCAN_gap_with_the_coupling_eV": 0.67, "valence_top_at": "near k = (0, 0.15, 0)", "conduction_bottom_at": "near k = (0.33, 0, 0)", "valence_spin_splitting_meV": 0, "valence_spin_splitting_coefficient_α_eV_Å": 0, "conduction_spin_splitting_meV": 0, "conduction_spin_splitting_coefficient_α_eV_Å": 0}, "structure": {"cell": {"a": 7.413, "b": 4.055, "c": 10.375}, "sites": [["Sr", "4c", 0.1822, 0.25, 0.1502], ["Se", "4c", 0.0976, 0.25, 0.4577], ["Se", "4c", 0.1364, 0.25, 0.8432]], "relaxed_in": "r²SCAN+rVV10", "starting_structure": "a calculated one from the Alexandria database"}, "ground_state": {"method": "r²SCAN+rVV10", "program": "dft", "energy_above_hull_meV_per_atom": 73, "magnetic_order": "none"}, "notes_on_the_results": {"notes": ["Without the coupling, neither edge is a threefold level that lies clear of the other bands, so no split-off energy is given.", "The remaining notes are on the crystal's structure and ground state.", "Another structure of this formula, one built by analogy in space group I4/mcm, lies 67 meV per atom below the crystal.", "At its size, the gap in r²SCAN+rVV10 is typically 20 to 40% too narrow, by our tests, and can be under half the real one."]}, "run_times": {"this_property": ["r²SCAN single point, 2 runs (12 atoms): 11 s (126 k-points) and 16 s (36 k-points) on 4 vCPUs.", "r²SCAN single point with band energies (12 atoms, 72 k-points, bands at 104 k-points): 14 s on 16 vCPUs (AMD EPYC).", "r²SCAN single point with band energies, 2 runs (12 atoms, 72 k-points): 13 s (bands at 27 k-points) and 21 s (bands at 7 k-points) on 4 vCPUs.", "r²SCAN+SOC single point with band energies (12 atoms, 48 k-points, with a search for the band edges over many further k-points): 17 s on 16 vCPUs (AMD EPYC).", "Together these used 12 vCPU-minutes."]}}